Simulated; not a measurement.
{"formula": "MnTiSe4", "space_group": "C2/m", "property": "magnetic moments under pressure", "method": {"name": "r²SCAN+rVV10, from cells of slightly less and more volume with the shape and atoms relaxed, at 0 K", "program": "dft", "known_error": "In our tests of r²SCAN on three strongly magnetic metals, the net moment's fall with pressure was within 12% of the measured one in two of them, but three times too small in YFe₂, and in 29 crystals whose d ln m/d ln V was 1 or more, another meta-GGA found no magnetic order in half, and typically differed by a factor of two in the rest."}, "notes": ["Its molecules, chains or layers are only weakly bound to one another, so the modulus, and any slope per GPa, is rough.", "The remaining notes are on the crystal's structure and ground state.", "Without a U, r²SCAN+rVV10 can turn an insulating sulfide or selenide with moments into a metal, as r²SCAN did GaV₄S₈ in our tests, though most such metals had no gap in HSE06 either.", "r²SCAN+rVV10 can give a metal moments that are too large, or that the real one lacks, and can choose the wrong order."], "structure": {"cell": {"a": 13.4, "b": 3.546, "c": 6.086, "beta": 116.4}, "sites": [["Mn", "2a", 0, 0, 0], ["Ti", "2d", 0, 0.5, 0.5], ["Se", "4i", 0.1245, 0, 0.4499], ["Se", "4i", 0.3774, 0, 0.0396]], "relaxed_in": "r²SCAN+rVV10", "starting_structure": "a calculated one from the Alexandria database"}, "values": {"log_moment_slope_with_log_volume": 0.05, "hydrostatic_bulk_modulus_GPa": 27.7}, "ground_state": {"method": "r²SCAN+rVV10", "program": "dft", "energy_above_hull_meV_per_atom": 26, "magnetic_order": "ferromagnetic"}, "notes_on_the_results": {"notes": ["With 2% less and more volume (steps of 0.02 in ln V), and the shape and atoms relaxed, in the same magnetic order, the pressure changes by +0.63 and −0.48 GPa, which is a bulk modulus of 27.7 GPa. Each 1% of volume changes a by 0.66%, b by 0.08% and c by 0.08%, and the angles too.", "The integral of the spin density's size, which is 0.70 μB per atom, changes by −0.15% when squeezed and by +0.07% when stretched, so d ln m/d ln V is 0.05. The net moment changes by +0.016 and −0.011 μB per formula unit."]}, "run_times": {"this_property": ["r²SCAN+rVV10 relaxation in a fixed cell, 9 runs (6 atoms, 648 k-points, spin-polarised): from 19 s (2 steps) to 31 s (3 steps) on 16 vCPUs (AMD EPYC), summing to 3.9 min."]}}